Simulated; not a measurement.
{"title": "Selective deposition: a molecule's loss from a full layer of C₆H₆ [benzene] on bare W(110), by H₂ [hydrogen]", "notation": "A star marks what is bound to the surface. Where an atom or a bond is called the face's, it may be the layer's.", "scope": "Only a few sorts of loss were searched, and “the by-product” is whatever leaves the layer. The co-reactant has to react within the layer. Any that splits elsewhere on the metal and diffuses in is left out. No other isomer of what leaves was searched.", "series": [{"series": "Selective deposition: a molecule's loss from a layer of C₆H₆ [benzene] on each surface, by H₂ [hydrogen]", "what_changes": "the surface"}, {"series": "Selective deposition: a molecule's loss from a layer of each inhibitor on bare W(110), by H₂ [hydrogen]", "what_changes": "the inhibitor"}, {"series": "Selective deposition: a molecule's loss from a layer of C₆H₆ [benzene] on bare W(110), by each co-reactant", "what_changes": "the co-reactant"}], "method": {"slab": "The slab was cut from the bulk crystal, with 4 atomic layers. The lowest 2 are held at the bulk's places. Its pattern was then repeated in a wider cell. It carries a layer of C₆H₅ from C₆H₆, held by C–W bonds (C₆H₆ → C₆H₅* + ½ H₂), with 4 in the cell, or 2.7 per nm². Learned potentials proposed that packing, and it's full by our own criterion. For each sort of loss up to three molecules were tried, from the half that the potential finds better held (or the nearest pairs, for a disulfide), and the easiest is given. A weaker one may go sooner, and the last ones later. For this record DFT relaxed all but the 42 held atoms of the slab's 128 (W₈₄C₂₄H₂₀), in a periodic cell of 12.94 by 12.94 Å at 118° (1.48 nm²) that is 25 Å high.", "dft": "Plane-wave PAW DFT, with a cutoff of 510 eV (around which the plane waves fade out), a 2×2 mesh of k-points shifted from Γ by 0.5 and 0.5 of a step, Gaussian smearing of 0.2 eV and a dipole correction. Each gas is one molecule in a box, at the same cutoff. Structures were converged on r²SCAN+rVV10's own forces, to 0.03 eV/Å unless a doubt says otherwise, by our optimiser, in which a learned potential only chooses the next point. Each energy is then a single point with a search for lower electronic states, magnetic ones included. The values in optB88-vdW, rev-vdW-DF2 and RPBE are such single points on r²SCAN+rVV10's structures, and not those methods' own minima or saddles. RPBE has no dispersion term, so can put a state that dispersion binds, as it does a large adsorbed molecule, far too high.", "search_for_poses": "The bound state is the lowest unreacted one that the searches for reactions met, so only places near the reacting sites were tried.", "search_for_reactions": "The sorts of reaction were chosen by rule, from the molecule's groups and the face's sites. Each was searched with the potential PET-MAD (PET-MAD-S 1.6, learned from r²SCAN without spin), with D3(BJ) added, from many docked starts at a few sites of each kind, by climbing from half-made bonds and by driving them. DFT followed the likeliest paths of the likeliest sorts, going by their tops and by how firmly their products are held. A product is its own path's, and a lower one may lie at another site. A saddle has a negative curvature in DFT, and was followed down on both sides. No barrier was searched for between the gas, the bound state and a path's own start. A lower path, or another reaction altogether, may exist.", "warnings": "The optimiser's points go through the program's interface for dynamics, which can warn of a trajectory's energy whenever the search jumps to an unrelated structure. A real change of electronic state at a given structure shows against its single point, and is then listed as a doubt.", "states": "All of these are r²SCAN+rVV10's, unless a key names another method. An atom's number is its place in the cell, and a bonded neighbour is any atom within about 1.3 times the sum of the covalent radii, which at a saddle can be a mere contact. Energies count from the surface before the step, with any arriving gas far away. An imaginary wavenumber is from DFT's curvature along a direction that the optimiser's model gave, so its size is a lower limit. Where a molecule has no bound empty level, its LUMO is a state of its box. The dipole is the whole cell's, and is positive where its positive end is on top. Lists of vibrations hold the other atoms still, and so can give a smaller imaginary one. Positions are those of the molecule and the atoms that hold it, with the vacuum along +z."}, "known_errors": ["This method's transition states missed our check against measurements: r²SCAN+rVV10 put 18 of 19, mostly of small molecules on silicon and metals, lower against the gas than experiments do, and was off by 0.38 eV on average (76% of their mean size, or 3.7 decades in a rate at 250 °C), and rev-vdW-DF2 by 0.30 eV (59%). A second check judged r²SCAN+rVV10's mean errors by pass marks that we fixed beforehand. Its measurements are mostly of small molecules, and its desorptions mostly of weakly bound ones, near 200 K. The 55 free-energy barriers to desorption from metals were 22% off, mostly too high, which passes, but is no better than guessing one value for all (rev-vdW-DF2 was 30% off, mostly too low, and misses). Without Au and Ag r²SCAN+rVV10's error is 32%, which would miss. The 31 on bare oxides and graphite were 18% off, which passes (rev-vdW-DF2 was 29% off, and misses). The 20 prefactors of desorption were 1.5 decades off, mostly too high, which only just passes, but is no better than guessing one value for all. The 16 free-energy barriers to a first reaction on metals were 26% off, mostly too low, which misses (rev-vdW-DF2 was 26% off, mostly too low, and misses). The 14 free-energy barriers to a layer's decomposition on metals were 51% off, mostly too high, which misses, and is no better than guessing one value for all (rev-vdW-DF2 was 50% off, and misses). The worst was four times too high, in a perfect layer that left its fragments no free site, and 3 more layers gave no value. The 10 chances that a precursor reacts at a collision were 4.2 decades off, too high in 8, which misses, and is no better than guessing one value for all (rev-vdW-DF2 was 4.0 decades off, too high in 8, and misses). About half of those references are our estimates from the dose that saturates a face, whereas the calculation is for its best site. The 12 chances that H₂ or CH₄ reacts at a collision with a metal were 1.6 decades off, too high in 12, which passes (rev-vdW-DF2 was 1.0 decades off, too high in 10, and passes). The 43 full layers' densities were 27% off, which misses. On metals the outcome was right for 42 of 43 molecules that react on heating, and 18 of 27 that leave whole, which misses. Another 5 of its slowest cases hadn't ended. No rate was checked for a precursor of Mo, Ru or Hf, on a native oxide, or for any precursor on a layer.", "Outside the rates, energies are electronic ones, extrapolated to no smearing, with no zero-point, thermal or entropy terms and no spin–orbit coupling. They hold for this slab and coverage, and the slab's size wasn't varied for this case.", "The layer is one small, perfect patch, and its neighbours' rearranging adds noise to every energy. A molecule beside a gap, a step or an earlier loss may go much sooner. One that has made further bonds to the face or to its neighbours, which this layer leaves out, may go much later.", "These are calculated steps on ideal slabs, and no forecast of whether or where a film grows, even where the methods agree. A rule that we built on such steps called 22 of 50 published cases of selective deposition rightly (44%), where always saying “no selectivity” gets 25."], "doubts": ["Some of these results are doubtful; see the notes after them."], "binding": {"value": {"quantity": "adsorption energy, which is negative where it binds. With its sign turned it's the barrier to desorption, if none lies in the way of adsorption", "eV": {"r²SCAN+rVV10": -0.08, "optB88-vdW": -0.1, "rev-vdW-DF2": -0.08, "RPBE": 0.06}, "agreement": "The slab's 3 methods with dispersion agree on the sign, and span 0.02 eV, about a value near zero. RPBE, without dispersion, has the opposite sign to r²SCAN+rVV10."}, "held_by": "no bond or hydrogen bond, going by distances", "shortest_distances_Å": {"its H to the face's H": 2.37}, "states": {"the surface alone": {"bonded_neighbours_Å": {"H114": "C108 1.08", "H125": "C119 1.08"}, "bader_charges_e": {"H114": 0.03, "H125": 0.05}, "work_function_eV": 3.51, "dipole_e_Å": 1.27}, "the free molecule": {"bonded_neighbours_Å": {"H129": "H130 0.74", "H130": "H129 0.74"}, "bader_charges_e": {"H129": 0.0, "H130": 0.0}, "homo_lumo_gap_eV": {"r²SCAN+rVV10": 10.91}}, "the bound molecule": {"bonded_neighbours_Å": {"H114": "C108 1.08", "H125": "C119 1.08", "H129": "H130 0.75", "H130": "H129 0.75"}, "bader_charges_e": {"H114": 0.03, "H125": 0.05, "H129": -0.01, "H130": 0.01, "sum over the atoms from the gas": 0.0}, "work_function_eV": 3.51, "dipole_e_Å": 1.27}}, "vibrations": {"method": "r²SCAN+rVV10, harmonic, with imaginary wavenumbers written as negative", "moving_atoms": "H2", "zero_point_energy_less_the_reactants_eV": 0.06, "wavenumbers_per_cm": [4357, 321, 224, 177, 148, 123]}, "positions_Å": "C108 -1.28 15.94 14.91; H114 -0.34 16.03 15.44; C119 -0.41 11.01 14.82; H125 -0.81 11.91 15.26; H129 0.47 13.81 17.02; H130 0.23 13.75 16.32"}, "reactions": [{"sort": "the group's replacement by the co-reactant", "equation": "C₆H₅* + H₂ → C₆H₆ + H*", "reacting_bonds": {"where_the_path's_search_began": "at a W atom bonded to one C and ten W, for the first molecule that was tried", "bonds_to_form": ["H130–C120"], "bonds_to_break": ["H129–H130"], "pairs_that_the_search_drew_together": ["H129–W72"], "bonds_free_to_break_or_stay": ["C118–W66", "C118–W67", "C119–W67", "C120–W67", "C120–W71", "C120–W72", "C121–W71", "C122–W66", "C122–W71", "C123–W66"]}, "outcome": "5 saddles were found on the path.", "doubts": ["Some of these results are doubtful; see the notes after them."], "values": [{"quantity": "barrier, from the bound molecule to the highest saddle", "eV": {"r²SCAN+rVV10": 0.51, "optB88-vdW": 0.57, "rev-vdW-DF2": 0.55, "RPBE": 0.72}, "agreement": "The slab's 3 methods with dispersion span 0.06 eV, or 12% of r²SCAN+rVV10's value."}, {"quantity": "energy of the highest saddle, from the reactants apart", "eV": {"r²SCAN+rVV10": 0.43, "optB88-vdW": 0.48, "rev-vdW-DF2": 0.47, "RPBE": 0.78}, "agreement": "The slab's 3 methods with dispersion agree on the sign, and span 0.05 eV, or 12% of r²SCAN+rVV10's value. RPBE, without dispersion, has the same sign as r²SCAN+rVV10."}, {"quantity": "largest rise to a saddle on the path itself, between the two states that give it in r²SCAN+rVV10", "definition": "The energy of saddle 5 less that of intermediate 3. It's the path's largest rise from a minimum to a later saddle.", "eV": {"r²SCAN+rVV10": 1.08, "optB88-vdW": 1.05, "rev-vdW-DF2": 1.02, "RPBE": 1.06}, "agreement": "The slab's 3 methods with dispersion span 0.06 eV, or 6% of r²SCAN+rVV10's value."}, {"quantity": "reaction energy with all the products on the surface, from the reactants apart", "eV": {"r²SCAN+rVV10": -1.15, "optB88-vdW": -0.92, "rev-vdW-DF2": -0.99, "RPBE": -0.73}, "agreement": "The slab's 3 methods with dispersion agree on the sign, and span 0.23 eV, or 20% of r²SCAN+rVV10's value. RPBE, without dispersion, has the same sign as r²SCAN+rVV10."}, {"quantity": "reaction energy with the by-product in the gas, from the reactants apart", "eV": {"r²SCAN+rVV10": 1.33, "optB88-vdW": 1.03, "rev-vdW-DF2": 1.17, "RPBE": -0.47}, "agreement": "The slab's 3 methods with dispersion agree on the sign, and span 0.30 eV, or 23% of r²SCAN+rVV10's value. RPBE, without dispersion, has the opposite sign to r²SCAN+rVV10."}, {"quantity": "desorption energy of the by-product, which includes the surface's relaxation afterwards, with no barrier searched for", "eV": {"r²SCAN+rVV10": 2.49, "optB88-vdW": 1.95, "rev-vdW-DF2": 2.16, "RPBE": 0.27}, "agreement": "The slab's 3 methods with dispersion agree on the sign, and span 0.54 eV, or 22% of r²SCAN+rVV10's value. RPBE, without dispersion, has the same sign as r²SCAN+rVV10."}], "states": [{"state": "the path's start", "is": "a minimum", "energy_eV": -0.08, "lengths_Å": {"H130–C120": 3.52, "H129–H130": 0.75, "H129–W72": 4.81, "C118–W66": 2.73, "C118–W67": 2.55, "C119–W67": 2.17, "C120–W67": 2.43, "C120–W71": 2.52, "C120–W72": 2.12, "C121–W71": 2.19, "C122–W66": 2.79, "C122–W71": 2.58, "C123–W66": 2.25}, "bonded_neighbours_Å": {"W66": "C123 2.25, 10 W at 2.66 to 3.25", "W67": "C119 2.17, C120 2.43, C118 2.55, 10 W at 2.71 to 3.18", "W71": "C121 2.19, C120 2.52, C122 2.58, 10 W at 2.71 to 3.18", "W72": "C120 2.12, 10 W at 2.65 to 3.24", "C118": "H124 1.09, C119 1.43, C123 1.45, W67 2.55", "C119": "H125 1.08, C118 1.43, C120 1.47, W67 2.17", "C120": "C121 1.47, C119 1.47, W72 2.12, W67 2.43, W71 2.52", "C121": "H126 1.08, C122 1.42, C120 1.47, W71 2.19", "C122": "H127 1.09, C121 1.42, C123 1.45, W71 2.58", "C123": "H128 1.08, C122 1.45, C118 1.45, W66 2.25", "H129": "H130 0.75", "H130": "H129 0.75"}, "bader_charges_e": {"W66": 0.32, "W67": 0.32, "W71": 0.32, "W72": 0.46, "C118": -0.17, "C119": -0.23, "C120": -0.55, "C121": -0.22, "C122": -0.15, "C123": -0.21, "H129": -0.01, "H130": 0.01, "sum over the atoms from the gas": 0.0}, "work_function_eV": 3.51, "dipole_e_Å": 1.27}, {"state": "saddle 1", "is": "a saddle", "energy_eV": 0.43, "lengths_Å": {"H130–C120": 2.72, "H129–H130": 0.77, "H129–W72": 3.43, "C118–W66": 2.75, "C118–W67": 2.54, "C119–W67": 2.18, "C120–W67": 2.44, "C120–W71": 2.54, "C120–W72": 2.13, "C121–W71": 2.2, "C122–W66": 2.78, "C122–W71": 2.57, "C123–W66": 2.25}, "angles_deg": {"H129–H130–C120": 153, "W67–C120–H130": 94, "W71–C120–H130": 139, "W72–C120–H130": 66}, "imaginary_wavenumber_per_cm": 482, "bonded_neighbours_Å": {"W66": "C123 2.25, 10 W at 2.66 to 3.25", "W67": "C119 2.18, C120 2.44, C118 2.54, 10 W at 2.70 to 3.18", "W71": "C121 2.20, C120 2.54, C122 2.57, 10 W at 2.71 to 3.18", "W72": "C120 2.13, 10 W at 2.66 to 3.22", "C118": "H124 1.09, C119 1.43, C123 1.45, W67 2.54", "C119": "H125 1.08, C118 1.43, C120 1.47, W67 2.18", "C120": "C121 1.47, C119 1.47, W72 2.13, W67 2.44, W71 2.54", "C121": "H126 1.08, C122 1.42, C120 1.47, W71 2.20", "C122": "H127 1.09, C121 1.42, C123 1.45, W71 2.57", "C123": "H128 1.08, C122 1.45, C118 1.45, W66 2.25", "H129": "H130 0.77", "H130": "H129 0.77"}, "bader_charges_e": {"W66": 0.32, "W67": 0.32, "W71": 0.32, "W72": 0.43, "C118": -0.17, "C119": -0.23, "C120": -0.55, "C121": -0.22, "C122": -0.16, "C123": -0.21, "H129": -0.04, "H130": -0.01}, "work_function_eV": 3.46, "dipole_e_Å": 1.31}, {"state": "intermediate 1", "is": "a minimum", "energy_eV": -0.69, "lengths_Å": {"H130–C120": 2.98, "H129–H130": 2.17, "H129–W72": 2.54, "C118–W66": 2.73, "C118–W67": 2.51, "C119–W67": 2.17, "C120–W67": 2.45, "C120–W71": 2.49, "C120–W72": 2.12, "C121–W71": 2.19, "C122–W66": 2.79, "C122–W71": 2.6, "C123–W66": 2.24}, "bonded_neighbours_Å": {"W66": "C123 2.24, 10 W at 2.66 to 3.26", "W67": "C119 2.17, C120 2.45, C118 2.51, 10 W at 2.71 to 3.20", "W71": "C121 2.19, C120 2.49, C122 2.60, 10 W at 2.72 to 3.20", "W72": "H130 1.84, C120 2.12, 10 W at 2.68 to 3.20", "C118": "H124 1.09, C119 1.43, C123 1.46, W67 2.51", "C119": "H125 1.08, C118 1.43, C120 1.48, W67 2.17", "C120": "C121 1.47, C119 1.48, W72 2.12, W67 2.45, W71 2.49", "C121": "H126 1.08, C122 1.42, C120 1.47, W71 2.19", "C122": "H127 1.09, C121 1.42, C123 1.45, W71 2.60", "C123": "H128 1.08, C122 1.45, C118 1.46, W66 2.24", "H129": "W73 1.84, W68 1.92", "H130": "W72 1.84, W76 1.92, W73 2.02"}, "bader_charges_e": {"W66": 0.32, "W67": 0.32, "W71": 0.33, "W72": 0.64, "C118": -0.18, "C119": -0.23, "C120": -0.53, "C121": -0.22, "C122": -0.15, "C123": -0.21, "H129": -0.42, "H130": -0.45}, "work_function_eV": 3.46, "dipole_e_Å": 1.3, "other_bonds_since_the_reactants": "W68–H129, W72–H130, W73–H129, W73–H130 and W76–H130 formed, and W76–C89 parted"}, {"state": "saddle 2", "is": "a saddle", "energy_eV": -0.67, "lengths_Å": {"H130–C120": 2.81, "H129–H130": 2.13, "H129–W72": 2.06, "C118–W66": 2.73, "C118–W67": 2.52, "C119–W67": 2.18, "C120–W67": 2.44, "C120–W71": 2.48, "C120–W72": 2.12, "C121–W71": 2.19, "C122–W66": 2.78, "C122–W71": 2.6, "C123–W66": 2.24}, "angles_deg": {"H129–H130–C120": 63, "W67–C120–H130": 110, "W71–C120–H130": 98, "W72–C120–H130": 40}, "imaginary_wavenumber_per_cm": 310, "bonded_neighbours_Å": {"W66": "C123 2.24, 10 W at 2.66 to 3.26", "W67": "C119 2.18, C120 2.44, C118 2.52, 10 W at 2.71 to 3.19", "W71": "C121 2.19, C120 2.48, C122 2.60, 10 W at 2.71 to 3.20", "W72": "H130 1.80, H129 2.06, C120 2.12, 10 W at 2.71 to 3.22", "C118": "H124 1.09, C119 1.43, C123 1.46, W67 2.52", "C119": "H125 1.08, C118 1.43, C120 1.47, W67 2.18", "C120": "C121 1.47, C119 1.47, W72 2.12, W67 2.44, W71 2.48", "C121": "H126 1.08, C122 1.42, C120 1.47, W71 2.19", "C122": "H127 1.09, C121 1.42, C123 1.45, W71 2.60", "C123": "H128 1.08, C122 1.45, C118 1.46, W66 2.24", "H129": "W73 1.90, W68 1.96, W72 2.06", "H130": "W72 1.80, W76 1.87"}, "bader_charges_e": {"W66": 0.32, "W67": 0.32, "W71": 0.33, "W72": 0.69, "C118": -0.18, "C119": -0.22, "C120": -0.53, "C121": -0.22, "C122": -0.15, "C123": -0.21, "H129": -0.45, "H130": -0.41}, "work_function_eV": 3.47, "dipole_e_Å": 1.3, "other_bonds_since_the_reactants": "W68–H129, W73–H129 and W76–H130 formed, and W76–C89 parted"}, {"state": "intermediate 2", "is": "a minimum", "energy_eV": -1.14, "lengths_Å": {"H130–C120": 2.65, "H129–H130": 3.27, "H129–W72": 2.03, "C118–W66": 2.73, "C118–W67": 2.54, "C119–W67": 2.18, "C120–W67": 2.45, "C120–W71": 2.51, "C120–W72": 2.12, "C121–W71": 2.19, "C122–W66": 2.76, "C122–W71": 2.59, "C123–W66": 2.24}, "bonded_neighbours_Å": {"W66": "C123 2.24, 10 W at 2.66 to 3.27", "W67": "C119 2.18, C120 2.45, C118 2.54, 10 W at 2.70 to 3.19", "W71": "C121 2.19, C120 2.51, C122 2.59, 10 W at 2.70 to 3.20", "W72": "H130 1.98, H129 2.03, C120 2.12, 10 W at 2.69 to 3.27", "C118": "H124 1.09, C119 1.43, C123 1.45, W67 2.54", "C119": "H125 1.08, C118 1.43, C120 1.47, W67 2.18", "C120": "C121 1.47, C119 1.47, W72 2.12, W67 2.45, W71 2.51", "C121": "H126 1.08, C122 1.42, C120 1.47, W71 2.19", "C122": "H127 1.08, C121 1.42, C123 1.45, W71 2.59", "C123": "H128 1.08, C122 1.45, C118 1.45, W66 2.24", "H129": "W73 1.89, W68 2.00, W72 2.03", "H130": "W76 1.88, W75 1.93, W72 1.98"}, "bader_charges_e": {"W66": 0.33, "W67": 0.32, "W71": 0.34, "W72": 0.64, "C118": -0.17, "C119": -0.22, "C120": -0.54, "C121": -0.22, "C122": -0.15, "C123": -0.21, "H129": -0.45, "H130": -0.43}, "work_function_eV": 3.45, "dipole_e_Å": 1.31, "other_bonds_since_the_reactants": "W68–H129, W72–H130, W73–H129, W75–H130 and W76–H130 formed"}, {"state": "saddle 3", "is": "a saddle", "energy_eV": -0.07, "lengths_Å": {"H130–C120": 1.68, "H129–H130": 2.29, "H129–W72": 2.04, "C118–W66": 2.74, "C118–W67": 2.53, "C119–W67": 2.18, "C120–W67": 2.45, "C120–W71": 2.45, "C120–W72": 2.16, "C121–W71": 2.18, "C122–W66": 2.74, "C122–W71": 2.58, "C123–W66": 2.24}, "angles_deg": {"H129–H130–C120": 83, "W67–C120–H130": 125, "W71–C120–H130": 99, "W72–C120–H130": 53}, "imaginary_wavenumber_per_cm": 1056, "bonded_neighbours_Å": {"W66": "C123 2.24, 10 W at 2.66 to 3.27", "W67": "C119 2.18, C120 2.45, C118 2.53, 10 W at 2.71 to 3.19", "W71": "C121 2.18, C120 2.45, C122 2.58, 10 W at 2.72 to 3.19", "W72": "H130 1.78, H129 2.04, C120 2.16, 10 W at 2.66 to 3.21", "C118": "H124 1.09, C119 1.43, C123 1.46, W67 2.53", "C119": "H125 1.08, C118 1.43, C120 1.48, W67 2.18", "C120": "C121 1.47, C119 1.48, W72 2.16, W71 2.45, W67 2.45", "C121": "H126 1.08, C122 1.42, C120 1.47, W71 2.18", "C122": "H127 1.08, C121 1.42, C123 1.45, W71 2.58", "C123": "H128 1.08, C122 1.45, C118 1.46, W66 2.24", "H129": "W73 1.88, W68 1.99, W72 2.04", "H130": "W72 1.78"}, "bader_charges_e": {"W66": 0.33, "W67": 0.32, "W71": 0.33, "W72": 0.48, "C118": -0.17, "C119": -0.22, "C120": -0.47, "C121": -0.21, "C122": -0.15, "C123": -0.21, "H129": -0.46, "H130": -0.14}, "work_function_eV": 3.4, "dipole_e_Å": 1.35, "other_bonds_since_the_reactants": "W68–H129 and W73–H129 formed"}, {"state": "intermediate 3", "is": "a minimum", "energy_eV": -1.15, "lengths_Å": {"H130–C120": 1.1, "H129–H130": 2.19, "H129–W72": 2.15, "C118–W66": 2.61, "C118–W67": 2.48, "C119–W67": 2.18, "C120–W67": 2.52, "C120–W71": 2.68, "C120–W72": 2.45, "C121–W71": 2.2, "C122–W66": 2.61, "C122–W71": 2.54, "C123–W66": 2.18}, "bonded_neighbours_Å": {"W66": "C123 2.18, C122 2.61, C118 2.61, 10 W at 2.67 to 3.25", "W67": "C119 2.18, C118 2.48, C120 2.52, 10 W at 2.70 to 3.18", "W71": "C121 2.20, C122 2.54, C120 2.68, 10 W at 2.73 to 3.20", "W72": "H129 2.15, C120 2.45, 10 W at 2.64 to 3.18", "C118": "H124 1.09, C119 1.44, C123 1.47, W67 2.48, W66 2.61", "C119": "H125 1.08, C118 1.44, C120 1.46, W67 2.18", "C120": "H130 1.10, C119 1.46, C121 1.46, W72 2.45, W67 2.52, W71 2.68", "C121": "H126 1.08, C122 1.43, C120 1.46, W71 2.20", "C122": "H127 1.08, C121 1.43, C123 1.46, W71 2.54, W66 2.61", "C123": "H128 1.08, C122 1.46, C118 1.47, W66 2.18", "H129": "W73 1.86, W68 1.96, W72 2.15", "H130": "C120 1.10"}, "bader_charges_e": {"W66": 0.36, "W67": 0.32, "W71": 0.31, "W72": 0.28, "C118": -0.22, "C119": -0.21, "C120": -0.29, "C121": -0.21, "C122": -0.19, "C123": -0.22, "H129": -0.47, "H130": 0.01}, "work_function_eV": 3.4, "dipole_e_Å": 1.36, "other_bonds_since_the_reactants": "W68–H129 and W73–H129 formed"}, {"state": "saddle 4", "is": "a saddle", "energy_eV": -0.07, "lengths_Å": {"H130–C120": 1.69, "H129–H130": 2.28, "H129–W72": 2.03, "C118–W66": 2.75, "C118–W67": 2.53, "C119–W67": 2.18, "C120–W67": 2.45, "C120–W71": 2.44, "C120–W72": 2.16, "C121–W71": 2.18, "C122–W66": 2.75, "C122–W71": 2.59, "C123–W66": 2.24}, "angles_deg": {"H129–H130–C120": 83, "W67–C120–H130": 124, "W71–C120–H130": 99, "W72–C120–H130": 53}, "imaginary_wavenumber_per_cm": 1048, "bonded_neighbours_Å": {"W66": "C123 2.24, 10 W at 2.66 to 3.27", "W67": "C119 2.18, C120 2.45, C118 2.53, 10 W at 2.71 to 3.19", "W71": "C121 2.18, C120 2.44, C122 2.59, 10 W at 2.72 to 3.19", "W72": "H130 1.77, H129 2.03, C120 2.16, 10 W at 2.66 to 3.21", "C118": "H124 1.09, C119 1.43, C123 1.46, W67 2.53", "C119": "H125 1.08, C118 1.43, C120 1.48, W67 2.18", "C120": "C121 1.47, C119 1.48, W72 2.16, W71 2.44, W67 2.45", "C121": "H126 1.08, C122 1.42, C120 1.47, W71 2.18", "C122": "H127 1.08, C121 1.42, C123 1.45, W71 2.59", "C123": "H128 1.08, C122 1.45, C118 1.46, W66 2.24", "H129": "W73 1.88, W68 2.00, W72 2.03", "H130": "W72 1.77"}, "bader_charges_e": {"W66": 0.32, "W67": 0.32, "W71": 0.33, "W72": 0.48, "C118": -0.17, "C119": -0.22, "C120": -0.48, "C121": -0.21, "C122": -0.15, "C123": -0.21, "H129": -0.46, "H130": -0.14}, "work_function_eV": 3.4, "dipole_e_Å": 1.36, "other_bonds_since_the_reactants": "W68–H129 and W73–H129 formed"}, {"state": "intermediate 4", "is": "a minimum", "energy_eV": -1.14, "lengths_Å": {"H130–C120": 2.65, "H129–H130": 3.27, "H129–W72": 2.03, "C118–W66": 2.73, "C118–W67": 2.54, "C119–W67": 2.18, "C120–W67": 2.45, "C120–W71": 2.51, "C120–W72": 2.12, "C121–W71": 2.19, "C122–W66": 2.77, "C122–W71": 2.59, "C123–W66": 2.24}, "other_bonds_since_the_reactants": "W68–H129, W72–H130, W73–H129, W75–H130 and W76–H130 formed"}, {"state": "saddle 5", "is": "a saddle", "energy_eV": -0.07, "lengths_Å": {"H130–C120": 1.69, "H129–H130": 2.28, "H129–W72": 2.04, "C118–W66": 2.74, "C118–W67": 2.52, "C119–W67": 2.18, "C120–W67": 2.45, "C120–W71": 2.44, "C120–W72": 2.16, "C121–W71": 2.18, "C122–W66": 2.74, "C122–W71": 2.59, "C123–W66": 2.24}, "angles_deg": {"H129–H130–C120": 83, "W67–C120–H130": 124, "W71–C120–H130": 99, "W72–C120–H130": 53}, "imaginary_wavenumber_per_cm": 1046, "bonded_neighbours_Å": {"W66": "C123 2.24, 10 W at 2.66 to 3.27", "W67": "C119 2.18, C120 2.45, C118 2.52, 10 W at 2.71 to 3.19", "W71": "C121 2.18, C120 2.44, C122 2.59, 10 W at 2.72 to 3.19", "W72": "H130 1.77, H129 2.04, C120 2.16, 10 W at 2.66 to 3.21", "C118": "H124 1.09, C119 1.43, C123 1.46, W67 2.52", "C119": "H125 1.08, C118 1.43, C120 1.48, W67 2.18", "C120": "C121 1.47, C119 1.48, W72 2.16, W71 2.44, W67 2.45", "C121": "H126 1.08, C122 1.42, C120 1.47, W71 2.18", "C122": "H127 1.08, C121 1.42, C123 1.45, W71 2.59", "C123": "H128 1.08, C122 1.45, C118 1.46, W66 2.24", "H129": "W73 1.88, W68 2.00, W72 2.04", "H130": "W72 1.77"}, "bader_charges_e": {"W66": 0.32, "W67": 0.32, "W71": 0.33, "W72": 0.48, "C118": -0.17, "C119": -0.22, "C120": -0.48, "C121": -0.21, "C122": -0.15, "C123": -0.21, "H129": -0.46, "H130": -0.14}, "work_function_eV": 3.4, "dipole_e_Å": 1.35, "other_bonds_since_the_reactants": "W68–H129 and W73–H129 formed"}, {"state": "the path's end", "is": "a minimum", "energy_eV": -1.15, "lengths_Å": {"H130–C120": 1.1, "H129–H130": 2.18, "H129–W72": 2.15, "C118–W66": 2.61, "C118–W67": 2.48, "C119–W67": 2.18, "C120–W67": 2.51, "C120–W71": 2.69, "C120–W72": 2.46, "C121–W71": 2.2, "C122–W66": 2.61, "C122–W71": 2.54, "C123–W66": 2.18}, "bonded_neighbours_Å": {"W66": "C123 2.18, C118 2.61, C122 2.61, 10 W at 2.67 to 3.25", "W67": "C119 2.18, C118 2.48, C120 2.51, 10 W at 2.71 to 3.19", "W71": "C121 2.20, C122 2.54, 10 W at 2.73 to 3.20", "W72": "H129 2.15, C120 2.46, 10 W at 2.64 to 3.18", "C118": "H124 1.09, C119 1.44, C123 1.47, W67 2.48, W66 2.61", "C119": "H125 1.08, C118 1.44, C120 1.46, W67 2.18", "C120": "H130 1.10, C119 1.46, C121 1.46, W72 2.46, W67 2.51", "C121": "H126 1.08, C122 1.43, C120 1.46, W71 2.20", "C122": "H127 1.08, C121 1.43, C123 1.46, W71 2.54, W66 2.61", "C123": "H128 1.08, C122 1.46, C118 1.47, W66 2.18", "H129": "W73 1.86, W68 1.96, W72 2.15", "H130": "C120 1.10"}, "bader_charges_e": {"W66": 0.36, "W67": 0.32, "W71": 0.31, "W72": 0.28, "C118": -0.22, "C119": -0.21, "C120": -0.29, "C121": -0.21, "C122": -0.19, "C123": -0.22, "H129": -0.47, "H130": 0.01}, "work_function_eV": 3.4, "dipole_e_Å": 1.36, "other_bonds_since_the_reactants": "W68–H129 and W73–H129 formed"}, {"state": "the surface after the step", "is": "a minimum", "lengths_Å": {"H129–W72": 2.06}, "bonded_neighbours_Å": {"W66": "10 W at 2.67 to 3.14", "W67": "10 W at 2.68 to 3.20", "W71": "10 W at 2.64 to 3.17", "W72": "H129 2.06, 10 W at 2.66 to 3.15", "H129": "W73 1.90, W68 1.97, W72 2.06"}, "bader_charges_e": {"W66": -0.06, "W67": -0.08, "W71": -0.06, "W72": 0.12, "H129": -0.48}, "work_function_eV": 3.68, "dipole_e_Å": 1.12, "other_bonds_since_the_reactants": "W68–H129 and W73–H129 formed"}, {"state": "the leaving gas", "is": "a molecule of C₆H₆", "lengths_Å": {"H130–C120": 1.08}, "bonded_neighbours_Å": {"C118": "H124 1.08, C123 1.39, C119 1.39", "C119": "H125 1.08, C120 1.39, C118 1.39", "C120": "H130 1.08, C119 1.39, C121 1.39", "C121": "H126 1.08, C122 1.39, C120 1.39", "C122": "H127 1.08, C123 1.39, C121 1.39", "C123": "H128 1.08, C122 1.39, C118 1.39", "H130": "C120 1.08"}, "bader_charges_e": {"C118": -0.01, "C119": -0.01, "C120": -0.01, "C121": -0.01, "C122": -0.01, "C123": -0.01, "H130": 0.01}, "homo_lumo_gap_eV": {"r²SCAN+rVV10": 5.53}}], "vibrations_at_its_top": {"method": "r²SCAN+rVV10, harmonic, with imaginary wavenumbers written as negative", "moving_atoms": "C6H7", "zero_point_energy_less_the_reactants_eV": 0.09, "wavenumbers_per_cm": [3865, 3177, 3139, 3130, 3124, 3090, 1422, 1379, 1350, 1318, 1282, 1174, 1111, 1099, 987, 963, 958, 901, 857, 846, 723, 709, 706, 671, 639, 635, 578, 570, 545, 473, 413, 377, 337, 254, 222, 189, 161, 121, -476]}, "positions_Å": {"saddle 1": "W66 -0.62 8.16 12.79; W67 -0.79 10.94 12.67; W71 1.91 9.27 12.69; W72 1.76 12.06 12.68; C118 -1.12 9.82 14.93; C119 -0.40 11.05 14.81; C120 0.99 10.97 14.34; C121 1.73 9.79 14.82; C122 1.02 8.58 15.00; C123 -0.43 8.54 15.00; H124 -2.14 9.84 15.31; H125 -0.80 11.96 15.25; H126 2.69 9.94 15.31; H127 1.53 7.74 15.45; H128 -0.92 7.73 15.53; H129 0.69 14.31 15.05; H130 0.88 13.67 14.66", "the surface after the step": "W66 -0.61 8.18 12.64; W67 -0.78 10.90 12.64; W68 -0.94 13.60 12.69; W71 1.91 9.27 12.62; W72 1.75 11.96 12.65; W73 1.52 14.75 12.63; H129 0.73 13.40 13.71"}, "notes_on_the_results": {"doubts": ["At saddle 1 none of the step's own bonds is clearly forming or breaking: each is either well beyond a bond's length or little changed by the unstable mode, in which H129 moves most. So it's either a very loose saddle or that of another motion on the way, such as a group's turning. Values that rest on it are this path's, and a better path may lie lower."]}}], "rates": {"about": "Rates are by transition-state theory, from each named method's energies on r²SCAN+rVV10's structures, with a value for each temperature. The spread is the range of the methods' logarithms. rev-vdW-DF2 and optB88-vdW are close kin, so their agreement shows little. Gases are ideal, with their translation, rigid rotation, symmetry number and spin. Calculated vibrations are r²SCAN+rVV10's harmonic ones, of the whole molecule and of the surface's light atoms that it engages. A small imaginary one counts as real, and any under 50 cm⁻¹ is raised to that. Every site is taken to cover 0.2 nm², to match the calculated one, to ignore its neighbours and to trap each molecule that strikes it while it's empty. Desorption follows from that by detailed balance. “At once” marks a constant over kT/h, about 10¹³ s⁻¹, where this theory fails and no spread is given. A reaction's rate is how fast an unreacted site is converted for good, if that were its only reaction. A layer's group that leaves as a molecule counts as lost only once it's in the gas. The rate includes the wait for a molecule, so it can't exceed the collisions, and methods that all reach that limit may still differ on the barrier. Tunnelling, other conformers and a weakly bound molecule's free gliding are left out, so the spread isn't the whole error. These are single steps on an ideal face, and not rates of growth.", "celsius": [150, 250, 350, 450], "gas_pressure_Pa": 10, "log10_collisions_with_a_site_per_second": [5.3, 5.2, 5.2, 5.1], "the_whole_molecule": {"vibrations": "calculated", "entropy_of_adsorption_J_per_mol_K_at_250_C_and_1_bar": -77, "desorption": {"log10_rate_constant_per_second": {"r²SCAN+rVV10": ["at once", "at once", 13.1, 13.1], "rev-vdW-DF2": ["at once", "at once", "at once", 13.1], "optB88-vdW": [12.9, 13.0, 13.0, 12.9], "spread": [null, null, null, 0.2]}}, "log10_share_of_sites_taken_if_it_did_not_react": {"r²SCAN+rVV10": [-7.9, -7.9, -7.9, -7.9], "rev-vdW-DF2": [-7.9, -7.9, -8.0, -7.9], "optB88-vdW": [-7.7, -7.8, -7.8, -7.8], "spread": [0.2, 0.1, 0.2, 0.1]}}, "reactions": [{"equation": "C₆H₅* + H₂ → C₆H₆ + H*", "note": "Its path passes through a minimum at -1.15 eV in r²SCAN+rVV10, and its rate includes the wait there, with another state's vibrations standing in for that minimum's.", "vibrations": "calculated", "over_its_transition_state_from_the_bound_molecule": {"log10_prefactor_per_second_at_250_C": 11.2, "arrhenius_activation_energy_eV_at_250_C": {"r²SCAN+rVV10": 0.5, "rev-vdW-DF2": 0.54, "optB88-vdW": 0.57}, "log10_rate_constant_per_second": {"r²SCAN+rVV10": [5.1, 6.3, 7.1, 7.6], "rev-vdW-DF2": [4.7, 6.0, 6.8, 7.4], "optB88-vdW": [4.4, 5.7, 6.6, 7.2], "spread": [0.7, 0.6, 0.5, 0.4]}}, "log10_reverse_rate_constant_per_second": {"r²SCAN+rVV10": [-4.2, -0.7, 1.6, 3.4], "rev-vdW-DF2": [-2.7, 0.5, 2.7, 4.2], "optB88-vdW": [-2.0, 1.0, 3.1, 4.6], "spread": [2.2, 1.7, 1.5, 1.2]}, "desorption_of_its_by_product": {"log10_prefactor_per_second_at_250_C": 17.5, "arrhenius_activation_energy_eV_at_250_C": {"r²SCAN+rVV10": 2.5, "rev-vdW-DF2": 2.17, "optB88-vdW": 1.97}, "log10_rate_constant_per_second": {"r²SCAN+rVV10": [-12.4, -6.6, -2.8, 0.0], "rev-vdW-DF2": [-8.4, -3.4, -0.1, 2.3], "optB88-vdW": [-6.0, -1.5, 1.5, 3.7], "spread": [6.4, 5.1, 4.3, 3.7]}}, "log10_chance_that_a_colliding_molecule_reacts_before_it_leaves": {"r²SCAN+rVV10": [-16.1, -12.7, -10.4, -8.8], "rev-vdW-DF2": [-14.2, -11.1, -9.1, -7.7], "optB88-vdW": [-12.5, -9.8, -8.0, -6.7], "spread": [3.6, 2.9, 2.4, 2.1]}, "log10_rate_per_site_per_second": {"r²SCAN+rVV10": [-14.2, -8.3, -5.3, -3.7], "rev-vdW-DF2": [-9.7, -5.9, -3.9, -2.5], "optB88-vdW": [-7.4, -4.6, -2.8, -1.6], "spread": [6.8, 3.7, 2.5, 2.1]}}]}, "notes_on_the_results": {"doubts": ["The layer is crowded, in that its weakest molecule gains 0.5 eV less than a lone one in r²SCAN+rVV10. Any one molecule's loss can relieve that, so a fast loss may only thin the layer."]}, "run_times": ["r²SCAN+rVV10 relaxation, with the learned potential PET-MAD choosing the steps, 6 runs (118 to 130 atoms): 112 to 610 s each on 16 vCPUs (AMD EPYC, Intel Xeon).", "r²SCAN+rVV10 single point, with a search for lower electronic states, 17 runs (118 to 130 atoms): 849 to 2,684 s each on 16 vCPUs (AMD EPYC, Intel Xeon).", "r²SCAN+rVV10 relaxation of a molecule in the DFT code, with the learned potential PET-MAD choosing the steps, 2 runs (2 to 12 atoms): 15 to 37 s each on 8 vCPUs (AMD EPYC).", "r²SCAN+rVV10 single point of a molecule in the DFT code, with a search for lower electronic states, 2 runs (2 to 12 atoms): 15 to 47 s each on 8 vCPUs (AMD EPYC).", "search for the step's paths with the learned potential PET-MAD and D3(BJ) (130 atoms): 3,590 s on 32 vCPUs (AMD EPYC).", "r²SCAN+rVV10 search for saddles and their ends in the DFT code, with the learned potential PET-MAD choosing the steps, 3 runs (130 atoms): 3,191 to 10,562 s each on 16 vCPUs (AMD EPYC, Intel Xeon).", "anneals by molecular dynamics, and relaxations with a learned potential, and not DFT (118 atoms): 53 s on one shared H100.", "rev-vdW-DF2 single point of a molecule in the DFT code, with a search for lower electronic states, 2 runs (2 to 12 atoms): 9 to 60 s each on 8 vCPUs (AMD EPYC, Intel Xeon).", "optB88-vdW single point of a molecule in the DFT code, with a search for lower electronic states, 2 runs (2 to 12 atoms): 10 to 73 s each on 8 vCPUs (AMD EPYC, Intel Xeon).", "RPBE single point of a molecule in the DFT code, with a search for lower electronic states, 2 runs (2 to 12 atoms): 5 to 36 s each on 8 vCPUs (AMD EPYC, Intel Xeon).", "rev-vdW-DF2 single point, with a search for lower electronic states (128 atoms): 401 s on 16 vCPUs (AMD EPYC).", "optB88-vdW single point, with a search for lower electronic states (128 atoms): 892 s on 16 vCPUs (Intel Xeon).", "RPBE single point, with a search for lower electronic states (128 atoms): 1,189 s on 16 vCPUs (Intel Xeon).", "rev-vdW-DF2 single points on 11 structures in the DFT code, with a search for lower electronic states (130 atoms): 5,186 s on 16 vCPUs (AMD EPYC).", "optB88-vdW single points on 11 structures in the DFT code, with a search for lower electronic states (130 atoms): 7,466 s on 16 vCPUs (Intel Xeon).", "RPBE single points on 11 structures in the DFT code, with a search for lower electronic states (130 atoms): 4,680 s on 16 vCPUs (AMD EPYC).", "r²SCAN+rVV10 force constants by finite differences in the DFT code, 5 runs (118 to 130 atoms): 459 to 5,738 s each on 16 vCPUs (Intel Xeon).", "r²SCAN+rVV10 force constants by finite differences in the DFT code, 2 runs (2 to 12 atoms): 29 to 437 s each on 8 vCPUs (AMD EPYC, Intel Xeon)."]}